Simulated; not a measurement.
{"formula": "BaInBi4", "space_group": "F-43m", "property": "orbital make-up of the electronic states", "method": {"name": "r²SCAN+rVV10, with Löwdin's projections of the states", "program": "our DFT code", "known_error": "In our tests on 61 crystals, our DFT code and VASP agreed within 0.05 eV on a centre and 1 point on a share nine times in ten, but another choice of orbitals often changes a share by 10 to 60% of itself, and typically moves a centre by 0.1 eV, or by 0.3 for an early metal's d and 0.7 for a metal's p."}, "notes": ["Our DFT code projects the states on free atoms' orbitals, made orthogonal by Löwdin's method, and our own script averages over energy, so counts and shares are approximate.", "A shell's centre is the mean energy of the middle 80% of its filled states, over all its element's atoms, and its marks are the means around their 10% and 90% points. Its count includes its share of the bonds, so a formally empty shell has one too.", "Energies are from the Fermi level, and states are counted down to −17 eV. A shell may have gaps between its marks, so its centre is a mean and needn't be a level. Weight in a distant band can pull a mark far out, and the centre too.", "Densities of states are of both spins, and are converged to about 5%, except beside narrow peaks and in dips. Those at the Fermi level are averaged over about 0.1 eV, so beside a steep edge they take in its tail.", "The rest of the states lies in shells that aren't named, such as most elements' outer s, or in no orbital, as between the atoms. Most metals' empty p shells aren't projected on, so their neighbours' counts and shares take in part of that weight.", "The empty d shell of Ba is projected on for the shares, and not for the counts.", "The d shell of Ba is wide enough to take in part of the neighbours' states, so its weight at the Fermi level can be too high.", "These states are calculated without spin–orbit coupling, which would split Ba 5p, Bi 6p and In 5p."], "structure": {"cell": {"a": 9.39}, "sites": [["Ba", "4a", 0, 0, 0], ["In", "4c", 0.25, 0.25, 0.25], ["Bi", "16e", 0.6237, 0.6237, 0.6237]], "relaxed_in": "r²SCAN+rVV10", "starting_structure": "a calculated one from the Alexandria database"}, "values": {"filled_shells": {"Ba 5p": {"electrons_per_atom": 6.0, "centre_eV": -14.46, "lower_mark_eV": -14.5, "upper_mark_eV": -14.2}, "In 5s": {"electrons_per_atom": 1.9, "centre_eV": -4.79, "lower_mark_eV": -5.7, "upper_mark_eV": -1.6}, "In 5p": {"electrons_per_atom": 1.4, "centre_eV": null, "lower_mark_eV": null, "upper_mark_eV": -0.5}, "Bi 6s": {"electrons_per_atom": 1.9, "centre_eV": -10.87, "lower_mark_eV": -12.8, "upper_mark_eV": -6.4}, "Bi 6p": {"electrons_per_atom": 3.3, "centre_eV": -2.72, "lower_mark_eV": -6.9, "upper_mark_eV": -0.7}}, "states_at_the_fermi_level_per_eV_per_atom": 0.41, "mean_states_per_eV_per_atom_in_ranges_from_the_fermi_level": {"−1.5 to 0 eV": 0.48, "−0.3 to 0 eV": 0.4, "0 to 0.3 eV": 0.45, "0 to 1.5 eV": 0.62}, "shares_at_the_fermi_level_percent": {"Bi 6p": 63, "Ba 5d": 16, "In 5p": 12, "Bi 6s": 5, "In 5s": 1, "the rest": 4}, "states_at_the_fermi_level_per_eV_per_atom_of_its_element": {"Ba 5d": 0.39, "In 5s": 0.02, "In 5p": 0.3, "Bi 6s": 0.03, "Bi 6p": 0.39}}, "ground_state": {"method": "r²SCAN+rVV10", "program": "our DFT code", "energy_above_hull_meV_per_atom": 125, "magnetic_order": "none"}, "notes_on_the_results": {"notes": ["Part of In 5p lies far down, among the s bands, which pull its lower mark down to −10.7 eV, and can pull its centre too, which comes out at −2.99 eV, so neither is given as a value.", "Within 1.5 eV of the Fermi level the density of states, per eV and atom and averaged over about 0.1 eV, is highest (0.87) at +1.25 eV. Within 1.5 eV of the Fermi level it is lowest (0.25) at −1.10 eV."]}, "run_times": {"this_property": ["Our DFT code, r²SCAN+rVV10 single point with density of states, 2 runs (6 atoms, 7×7×7 k-mesh, 12×12×12 k-mesh for the density of states): 26 s each on 4 vCPUs (AMD EPYC).", "Of these, the runs added for the analysis of the shells (methods run: r²SCAN+rVV10) used 1.7 vCPU-minutes.", "Of these, the runs added for the analysis of the Fermi level (methods run: r²SCAN+rVV10) used 1.7 vCPU-minutes.", "A calculation may also rest on runs that weren't added for it."]}}